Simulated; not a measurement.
{"formula": "WPd12", "space_group": "Im-3", "property": "Bader charges", "method": {"name": "r²SCAN, with Bader's analysis of the density", "program": "our DFT code", "known_error": "In our tests on over 100 crystals, our DFT code's and VASP's mean charges of an element differed by 0.01 e in the median, and by about 0.3 e at most, in perchlorates, where our DFT code's match a calculation with all the electrons."}, "notes": ["A Bader charge is not an oxidation state: in a salt it's usually smaller, and in an alloy it also counts how the atoms share the space.", "Our own script averages the atoms' charges, and gives any maximum of the density on a bond between two like atoms of a non-metal or metalloid to those atoms.", "Electrons between the atoms, as in an electride, count as an atom's unless the density has a maximum there.", "The values leave out spin–orbit coupling."], "values": {"mean_charges_e": {"W": 1.33, "Pd": -0.11}, "mean_basin_volumes_Å3": {"W": 12.2, "Pd": 15.8}}, "structure": {"cell": {"a": 7.386}, "sites": [["W", "2a", 0, 0, 0], ["Pd", "24g", 0, 0.1835, 0.3071]], "relaxed_in": "r²SCAN", "starting_structure": "a calculated one from the Open Quantum Materials Database"}, "ground_state": {"method": "r²SCAN", "program": "our DFT code", "energy_above_hull_meV_per_atom": 69, "magnetic_order": "none"}, "run_times": {"this_property": ["Our DFT code, r²SCAN single point with Bader charges (13 atoms, 8×8×8 k-mesh): 40 s on 4 vCPUs (Intel Xeon)."]}}